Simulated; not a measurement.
{"material": "amorphous Nb₀.₇B₀.₃O₂.₂ on Si", "family": "amorphous insulators on silicon, germanium and other cubic channels", "design": {"channel": "Si", "host": "Nb", "guest": "B", "share": 0.3, "nitrogen": 0}, "what": "one periodic stack of amorphous Nb₀.₇B₀.₃O₂.₂ and Si(001), with two interfaces", "formula": "Nb25B11O95Si88", "method": "A stack is periodic, with two abrupt interfaces on Si(001), and has no native oxide, interlayer, hydrogen or fixed charge. The insulator has just enough extra anions to take the electrons of the faces' cut bonds. The insulator was melted and quenched between the faces by the learned potential PET-MAD, with every mass set to 25 u, under restraints that keep the channel whole, its back bonds free of anions, the anions apart and the film unpolarised. Then r²SCAN relaxed it for up to about eight steps at one k-point, with the channel's inner planes held, and lined up the two sides by the potentials at their atoms. The insulator's edges are medians over 6 cells of the glass alone, which PET-MAD quenched and r²SCAN relaxed. They are from PBE0 with 1/ε∞ of exact exchange, in one snapshot of PET-MAD's zero-point and 300 K vibrations. The channel's edges are HSE06's at r²SCAN's lattice, with the valence edge raised as spin–orbit coupling raises r²SCAN's. The code is our DFT code, but for the channel's lattice and spin–orbit shift and the glass's ε∞, which are VASP's.", "check_against_measurements": {"summary": "This method failed its check, against internal photoemission from one group on 12 channels and photoemission from seven groups on silicon. Between channels, a change in the insulator's conduction edge over the channel's valence edge was 0.68 eV off (root mean square), where 0.5 was allowed and predicting no change gives 0.70. A change of insulator was 0.69 eV off for electrons, against 0.64, and 0.87 for holes, against 0.92. Without silica, both were about twice as far off as predicting no change. Against internal photoemission, the conduction edges of insulators other than silica lay 0.5 eV too low on silicon, on average, and 0.5 eV too high on germanium. Barriers for holes were 0.7 eV too high on average, and Al₂O₃'s and HfO₂'s on silicon 0.9 to 2.3 eV too high. Nine of the alloy channels weren't compared, SiGe among them. The channel's gap, which the barrier for electrons subtracts, is unchecked, as are the density, the permittivity and the bonds.", "properties": {}}, "caveats": ["The potential feels no long-range field, and it sets where the ions near the interface end up, and so the interface's dipole. Melting eight pairs again in r²SCAN moved their mean barriers by up to 0.7 eV, and the standard errors leave that out.", "A stack has a gap if r²SCAN gives it over 0.3 eV at its one k-point. The others are averaged in, and the mean is unsound if they are the majority.", "By our own rule, a cell is partly crystallised if its cations' strongest Bragg peak is over half a perfect crystal's. Glassy ones have 0.15 to 0.4 of it, and some lie between.", "The hybrid's gaps of these glasses can miss those of real films by about 2 eV either way. Silica's is 9.9 eV against a measured 8.9 (Afanas'ev and Stesmans, 2000)."], "this_stack": {"electron_barrier_ev": null, "hole_barrier_ev": null, "r2scan_gap_at_one_k_point_ev": 0.034}, "mean_of_all_stacks": {"electron_barrier_ev": null, "hole_barrier_ev": null, "percent_with_a_gap": 40.0}, "partly_crystallised": false, "strongest_bragg_peak_of_the_cations": 0.23, "mean_atom_of_the_channel_faces": {"bonds_to_insulator_anions": 2.062, "bonds_to_insulator_cations": 0.0, "bonds_along_the_face": 0.0, "share_with_under_four_bonds": 0.0}, "largest_force_left_ev_angstrom": 0.093, "quench_ps": 13.8, "structure_from_learned_potential": {"lattice_angstrom": [[10.88, 0.0, 0.0], [0.0, 10.88, 0.0], [0.0, 0.0, 34.962]], "sites_fractional": [["Si", 0.9722, 0.9715, 0.3876], ["Si", 0.272, 0.2774, 0.3885], ["Si", 0.0099, 0.5256, 0.3883], ["Si", 0.2228, 0.7233, 0.3893], ["Si", 0.5196, 0.0216, 0.3925], ["Si", 0.7191, 0.2346, 0.3898], ["Si", 0.4888, 0.4696, 0.3899], ["Si", 0.7769, 0.7584, 0.3895], ["Si", 0.1216, 0.3782, 0.3515], ["Si", 0.3752, 0.1244, 0.3519], ["Si", 0.1227, 0.871, 0.3501], ["Si", 0.3778, 0.6212, 0.3535], ["Si", 0.6193, 0.3679, 0.3468], ["Si", 0.8691, 0.1256, 0.3525], ["Si", 0.6244, 0.8716, 0.3544], ["Si", 0.8773, 0.628, 0.3461], ["Si", 0.9982, 0.2487, 0.313], ["Si", 0.2494, 0.9998, 0.3126], ["Si", 0.0017, 0.7516, 0.3091], ["Si", 0.2507, 0.5008, 0.3122], ["Si", 0.4948, 0.2447, 0.3097], ["Si", 0.7468, 0.9976, 0.3127], ["Si", 0.4995, 0.7495, 0.3136], ["Si", 0.7481, 0.4981, 0.3109], ["Si", 0.125, 0.125, 0.2723], ["Si", 0.375, 0.375, 0.2723], ["Si", 0.125, 0.625, 0.2723], ["Si", 0.375, 0.875, 0.2723], ["Si", 0.625, 0.125, 0.2723], ["Si", 0.875, 0.375, 0.2723], ["Si", 0.625, 0.625, 0.2723], ["Si", 0.875, 0.875, 0.2723], ["Si", 0.0, 0.0, 0.2334], ["Si", 0.25, 0.25, 0.2334], ["Si", 0.0, 0.5, 0.2334], ["Si", 0.25, 0.75, 0.2334], ["Si", 0.5, 0.0, 0.2334], ["Si", 0.75, 0.25, 0.2334], ["Si", 0.5, 0.5, 0.2334], ["Si", 0.75, 0.75, 0.2334], ["Si", 0.125, 0.375, 0.1945], ["Si", 0.375, 0.125, 0.1945], ["Si", 0.125, 0.875, 0.1945], ["Si", 0.375, 0.625, 0.1945], ["Si", 0.625, 0.375, 0.1945], ["Si", 0.875, 0.125, 0.1945], ["Si", 0.625, 0.875, 0.1945], ["Si", 0.875, 0.625, 0.1945], ["Si", 0.0, 0.25, 0.1556], ["Si", 0.25, 0.0, 0.1556], ["Si", 0.0, 0.75, 0.1556], ["Si", 0.25, 0.5, 0.1556], ["Si", 0.5, 0.25, 0.1556], ["Si", 0.75, 0.0, 0.1556], ["Si", 0.5, 0.75, 0.1556], ["Si", 0.75, 0.5, 0.1556], ["Si", 0.125, 0.125, 0.1167], ["Si", 0.375, 0.375, 0.1167], ["Si", 0.125, 0.625, 0.1167], ["Si", 0.375, 0.875, 0.1167], ["Si", 0.625, 0.125, 0.1167], ["Si", 0.875, 0.375, 0.1167], ["Si", 0.625, 0.625, 0.1167], ["Si", 0.875, 0.875, 0.1167], ["Si", 0.0023, 0.9963, 0.0793], ["Si", 0.2543, 0.2495, 0.0767], ["Si", 0.0037, 0.4937, 0.0776], ["Si", 0.256, 0.7491, 0.0786], ["Si", 0.5026, 0.9965, 0.0778], ["Si", 0.7494, 0.2512, 0.0768], ["Si", 0.4984, 0.4965, 0.0753], ["Si", 0.7569, 0.7443, 0.0799], ["Si", 0.1338, 0.3786, 0.0365], ["Si", 0.3785, 0.1205, 0.0397], ["Si", 0.131, 0.8742, 0.0417], ["Si", 0.3805, 0.6338, 0.037], ["Si", 0.621, 0.3669, 0.0345], ["Si", 0.8798, 0.1209, 0.0411], ["Si", 0.6359, 0.8683, 0.0424], ["Si", 0.8771, 0.6196, 0.0406], ["Si", 0.0258, 0.2227, 0.004], ["Si", 0.2332, 0.0178, 0.0025], ["Si", 0.0231, 0.7293, 0.0053], ["Si", 0.2353, 0.534, 0.9986], ["Si", 0.5825, 0.2268, 0.9815], ["Si", 0.7455, 0.0019, 0.0036], ["Si", 0.5346, 0.7393, 1.0], ["Si", 0.7295, 0.5239, 0.0011], ["O", 0.9298, 0.4875, 0.4247], ["B", 0.0669, 0.4266, 0.6444], ["O", 0.4994, 0.7453, 0.4637], ["O", 0.0867, 0.2778, 0.8537], ["O", 0.3279, 0.6414, 0.6879], ["O", 0.4964, 0.7196, 0.5774], ["O", 0.3833, 0.9098, 0.7895], ["Nb", 0.8415, 0.3307, 0.9317], ["O", 0.265, 0.7848, 0.4298], ["O", 0.6525, 0.8083, 0.8881], ["O", 0.6021, 0.9712, 0.7067], ["O", 0.7965, 0.4671, 0.9633], ["O", 0.8852, 0.3977, 0.7571], ["O", 0.123, 0.5382, 0.6374], ["O", 0.0377, 0.0126, 0.8608], ["O", 0.7739, 0.1604, 0.7204], ["O", 0.0277, 0.6535, 0.8761], ["Nb", 0.8878, 0.2971, 0.7024], ["O", 0.1647, 0.8637, 0.9071], ["B", 0.2001, 0.9643, 0.9281], ["O", 0.9308, 0.1954, 0.5593], ["Nb", 0.2302, 0.0174, 0.7741], ["Nb", 0.1347, 0.1108, 0.4608], ["O", 0.9408, 0.4308, 0.9011], ["O", 0.1628, 0.5542, 0.819], ["O", 0.9048, 0.8642, 0.9095], ["O", 0.7567, 0.316, 0.426], ["B", 0.1364, 0.3609, 0.582], ["O", 0.2885, 0.0222, 0.8336], ["B", 0.0312, 0.2209, 0.5377], ["O", 0.7499, 0.6719, 0.4255], ["O", 0.1325, 0.8078, 0.8233], ["O", 0.57, 0.2391, 0.855], ["O", 0.3264, 0.2176, 0.8802], ["Nb", 0.0315, 0.8377, 0.8714], ["B", 0.3487, 0.1386, 0.7009], ["O", 0.1165, 0.1201, 0.7985], ["O", 0.2981, 0.1245, 0.7373], ["Nb", 0.7349, 0.1709, 0.8436], ["O", 0.2347, 0.671, 0.5953], ["O", 0.8152, 0.2155, 0.8878], ["O", 0.7439, 0.6434, 0.8317], ["Nb", 0.727, 0.8117, 0.8364], ["O", 0.422, 0.6788, 0.9083], ["O", 0.7586, 0.4933, 0.4898], ["O", 0.4491, 0.4927, 0.8535], ["Nb", 0.9272, 0.1222, 0.6096], ["O", 0.3155, 0.4228, 0.739], ["O", 0.5623, 0.0606, 0.7713], ["Nb", 0.3759, 0.5132, 0.9082], ["O", 0.0016, 0.2182, 0.7374], ["O", 0.6951, 0.4035, 0.8153], ["O", 0.1634, 0.3485, 0.7796], ["O", 0.0408, 0.1762, 0.5012], ["Nb", 0.0643, 0.4909, 0.8651], ["O", 0.5426, 0.4856, 0.7025], ["B", 0.2847, 0.3586, 0.7722], ["O", 0.0913, 0.0463, 0.6102], ["O", 0.4564, 0.9758, 0.4321], ["Nb", 0.1239, 0.6807, 0.7872], ["O", 0.4925, 0.5338, 0.7795], ["Nb", 0.3538, 0.7777, 0.5708], ["O", 0.8879, 0.2046, 0.6558], ["Nb", 0.5005, 0.8469, 0.9071], ["O", 0.4866, 0.3875, 0.9159], ["O", 0.3085, 0.5001, 0.9597], ["O", 0.3668, 0.8857, 0.7164], ["Nb", 0.6094, 0.1481, 0.7288], ["O", 0.2614, 0.9457, 0.962], ["O", 0.1801, 0.0799, 0.9149], ["Nb", 0.5116, 0.8965, 0.7435], ["O", 0.1225, 0.6296, 0.9883], ["O", 0.7229, 0.6089, 0.7565], ["O", 0.5746, 0.4972, 0.426], ["O", 0.1287, 0.121, 0.9926], ["Nb", 0.1617, 0.1315, 0.8618], ["O", 0.1639, 0.856, 0.6654], ["Nb", 0.2202, 0.7592, 0.7096], ["O", 0.2165, 0.4705, 0.8896], ["O", 0.2918, 0.6818, 0.7597], ["O", 0.3753, 0.3144, 0.7956], ["O", 0.7039, 0.007, 0.8421], ["O", 0.7386, 0.3927, 0.6955], ["O", 0.0873, 0.6778, 0.7274], ["O", 0.5989, 0.3219, 0.7437], ["O", 0.1481, 0.896, 0.7499], ["B", 0.1902, 0.5587, 0.6045], ["O", 0.4245, 0.8581, 0.8553], ["B", 0.8841, 0.8707, 0.9476], ["O", 0.6233, 0.1254, 0.4029], ["O", 0.1301, 0.2861, 0.5511], ["B", 0.3712, 0.9262, 0.8288], ["O", 0.5466, 0.7178, 0.7332], ["O", 0.9536, 0.6399, 0.7886], ["O", 0.9566, 0.2584, 0.9631], ["Nb", 0.8235, 0.5207, 0.7938], ["O", 0.4649, 0.1747, 0.6956], ["O", 0.0731, 0.3356, 0.6156], ["Nb", 0.7523, 0.4949, 0.4414], ["O", 0.9535, 0.7985, 0.9708], ["O", 0.6784, 0.2622, 0.9466], ["B", 0.6461, 0.7036, 0.7578], ["Nb", 0.5161, 0.4094, 0.8146], ["O", 0.4953, 0.0247, 0.9067], ["O", 0.006, 0.4043, 0.6772], ["Nb", 0.4128, 0.561, 0.7296], ["Nb", 0.0042, 0.2812, 0.7879], ["O", 0.3763, 0.3757, 0.4021], ["O", 0.8728, 0.8692, 0.4017], ["O", 0.0339, 0.0232, 0.4275], ["O", 0.8874, 0.8404, 0.8341], ["O", 0.629, 0.6276, 0.9871], ["O", 0.3351, 0.8227, 0.5191], ["O", 0.2753, 0.1111, 0.6697], ["O", 0.2115, 0.2249, 0.4286], ["O", 0.8265, 0.0035, 0.6072], ["O", 0.6296, 0.0927, 0.9952], ["O", 0.6503, 0.8068, 0.7825], ["Nb", 0.222, 0.9856, 0.6371], ["Nb", 0.3826, 0.8488, 0.4645], ["O", 0.8583, 0.1922, 0.807], ["O", 0.2073, 0.4636, 0.5792], ["O", 0.2486, 0.0122, 0.4784], ["O", 0.7978, 0.9492, 0.9625], ["O", 0.9517, 0.4291, 0.8236], ["O", 0.4529, 0.2049, 0.9593], ["Nb", 0.471, 0.2058, 0.9035], ["B", 0.6295, 0.4028, 0.7141], ["O", 0.1195, 0.6213, 0.401], ["O", 0.5079, 0.8222, 0.9616], ["O", 0.3382, 0.9278, 0.6032]]}, "structure_after_r2scan": {"lattice_angstrom": [[10.88, 0.0, 0.0], [0.0, 10.88, 0.0], [0.0, 0.0, 34.962]], "sites_fractional": [["Si", 0.9716, 0.9729, 0.3871], ["Si", 0.2738, 0.2789, 0.3874], ["Si", 0.011, 0.5268, 0.3882], ["Si", 0.2224, 0.7252, 0.3891], ["Si", 0.5218, 0.0244, 0.391], ["Si", 0.7208, 0.2363, 0.3888], ["Si", 0.4899, 0.4708, 0.3891], ["Si", 0.7777, 0.7588, 0.3889], ["Si", 0.1217, 0.379, 0.3514], ["Si", 0.3754, 0.125, 0.3513], ["Si", 0.1233, 0.8728, 0.3501], ["Si", 0.3782, 0.6233, 0.3537], ["Si", 0.6204, 0.3695, 0.3462], ["Si", 0.87, 0.1269, 0.352], ["Si", 0.6251, 0.8716, 0.3541], ["Si", 0.8781, 0.6282, 0.3459], ["Si", 0.9992, 0.2493, 0.3126], ["Si", 0.2498, 0.0, 0.3122], ["Si", 0.0024, 0.7523, 0.3092], ["Si", 0.2513, 0.5017, 0.3124], ["Si", 0.4957, 0.2455, 0.3095], ["Si", 0.7474, 0.998, 0.3126], ["Si", 0.4998, 0.7501, 0.3133], ["Si", 0.7492, 0.4989, 0.3106], ["Si", 0.125, 0.125, 0.2723], ["Si", 0.375, 0.375, 0.2723], ["Si", 0.125, 0.625, 0.2723], ["Si", 0.375, 0.875, 0.2723], ["Si", 0.625, 0.125, 0.2723], ["Si", 0.875, 0.375, 0.2723], ["Si", 0.625, 0.625, 0.2723], ["Si", 0.875, 0.875, 0.2723], ["Si", 0.0, 0.0, 0.2334], ["Si", 0.25, 0.25, 0.2334], ["Si", 0.0, 0.5, 0.2334], ["Si", 0.25, 0.75, 0.2334], ["Si", 0.5, 0.0, 0.2334], ["Si", 0.75, 0.25, 0.2334], ["Si", 0.5, 0.5, 0.2334], ["Si", 0.75, 0.75, 0.2334], ["Si", 0.125, 0.375, 0.1945], ["Si", 0.375, 0.125, 0.1945], ["Si", 0.125, 0.875, 0.1945], ["Si", 0.375, 0.625, 0.1945], ["Si", 0.625, 0.375, 0.1945], ["Si", 0.875, 0.125, 0.1945], ["Si", 0.625, 0.875, 0.1945], ["Si", 0.875, 0.625, 0.1945], ["Si", 0.0, 0.25, 0.1556], ["Si", 0.25, 0.0, 0.1556], ["Si", 0.0, 0.75, 0.1556], ["Si", 0.25, 0.5, 0.1556], ["Si", 0.5, 0.25, 0.1556], ["Si", 0.75, 0.0, 0.1556], ["Si", 0.5, 0.75, 0.1556], ["Si", 0.75, 0.5, 0.1556], ["Si", 0.125, 0.125, 0.1167], ["Si", 0.375, 0.375, 0.1167], ["Si", 0.125, 0.625, 0.1167], ["Si", 0.375, 0.875, 0.1167], ["Si", 0.625, 0.125, 0.1167], ["Si", 0.875, 0.375, 0.1167], ["Si", 0.625, 0.625, 0.1167], ["Si", 0.875, 0.875, 0.1167], ["Si", 0.9991, 0.9988, 0.0789], ["Si", 0.2547, 0.2489, 0.0758], ["Si", 0.0017, 0.4962, 0.0774], ["Si", 0.2526, 0.7521, 0.0784], ["Si", 0.4963, 0.0016, 0.0777], ["Si", 0.7473, 0.2542, 0.077], ["Si", 0.4973, 0.4995, 0.0757], ["Si", 0.754, 0.7472, 0.0799], ["Si", 0.1305, 0.3794, 0.0361], ["Si", 0.388, 0.1321, 0.0352], ["Si", 0.1284, 0.8783, 0.0407], ["Si", 0.3782, 0.6366, 0.037], ["Si", 0.6225, 0.3752, 0.0349], ["Si", 0.8739, 0.1237, 0.0406], ["Si", 0.6303, 0.8729, 0.0432], ["Si", 0.8769, 0.6259, 0.0404], ["Si", 0.0187, 0.2258, 0.0033], ["Si", 0.2304, 0.0246, 0.0026], ["Si", 0.0214, 0.7338, 0.0044], ["Si", 0.2314, 0.5365, 0.9993], ["Si", 0.5527, 0.2218, 0.99], ["Si", 0.7379, 0.0049, 0.0037], ["Si", 0.5307, 0.7454, 0.0001], ["Si", 0.7272, 0.5333, 0.0019], ["O", 0.9312, 0.489, 0.4247], ["B", 0.0472, 0.4714, 0.64], ["O", 0.4974, 0.7455, 0.4601], ["O", 0.0757, 0.2972, 0.8562], ["O", 0.3145, 0.6768, 0.6883], ["O", 0.4878, 0.7907, 0.5884], ["O", 0.3759, 0.9403, 0.7902], ["Nb", 0.8189, 0.3373, 0.9354], ["O", 0.2636, 0.7901, 0.4293], ["O", 0.6347, 0.8294, 0.8861], ["O", 0.5907, 0.9934, 0.7059], ["O", 0.7942, 0.4852, 0.9623], ["O", 0.8711, 0.4211, 0.7536], ["O", 0.1066, 0.5823, 0.6343], ["O", 0.0232, 0.0274, 0.8598], ["O", 0.7554, 0.1955, 0.7127], ["O", 0.0102, 0.6656, 0.873], ["Nb", 0.8707, 0.3393, 0.6983], ["O", 0.1499, 0.8768, 0.9063], ["B", 0.1879, 0.9769, 0.9278], ["O", 0.9119, 0.2298, 0.5535], ["Nb", 0.2208, 0.0485, 0.7733], ["Nb", 0.1325, 0.1162, 0.4599], ["O", 0.9316, 0.4409, 0.9014], ["O", 0.1494, 0.5662, 0.8168], ["O", 0.8912, 0.8707, 0.9086], ["O", 0.7588, 0.3169, 0.4252], ["B", 0.1038, 0.415, 0.5753], ["O", 0.2704, 0.0453, 0.8331], ["B", 0.0162, 0.2528, 0.5332], ["O", 0.7505, 0.6731, 0.4251], ["O", 0.1205, 0.8223, 0.8232], ["O", 0.5434, 0.2539, 0.85], ["O", 0.3093, 0.2347, 0.8819], ["Nb", 0.0189, 0.8445, 0.8715], ["B", 0.3308, 0.1662, 0.6983], ["O", 0.1014, 0.144, 0.7956], ["O", 0.2846, 0.1557, 0.7352], ["Nb", 0.7145, 0.2034, 0.8391], ["O", 0.2284, 0.7142, 0.5946], ["O", 0.7816, 0.2471, 0.8849], ["O", 0.7307, 0.6624, 0.8308], ["Nb", 0.7143, 0.8474, 0.8362], ["O", 0.4085, 0.6894, 0.9073], ["O", 0.7572, 0.4931, 0.4894], ["O", 0.4354, 0.508, 0.8518], ["Nb", 0.8876, 0.1695, 0.6046], ["O", 0.2957, 0.4533, 0.7379], ["O", 0.554, 0.0934, 0.7689], ["Nb", 0.3641, 0.5249, 0.9084], ["O", 0.9823, 0.2428, 0.7297], ["O", 0.679, 0.4084, 0.8132], ["O", 0.1418, 0.3685, 0.7756], ["O", 0.0443, 0.186, 0.5014], ["Nb", 0.0449, 0.4937, 0.8664], ["O", 0.5206, 0.516, 0.6999], ["B", 0.2636, 0.3828, 0.7697], ["O", 0.0405, 0.0797, 0.6147], ["O", 0.4581, 0.9803, 0.431], ["Nb", 0.1136, 0.695, 0.7876], ["O", 0.4781, 0.5495, 0.778], ["Nb", 0.3455, 0.8253, 0.5719], ["O", 0.8549, 0.264, 0.6483], ["Nb", 0.4841, 0.8619, 0.9077], ["O", 0.4822, 0.4019, 0.9127], ["O", 0.3039, 0.5035, 0.9596], ["O", 0.3572, 0.9139, 0.7178], ["Nb", 0.5943, 0.1743, 0.724], ["O", 0.2554, 0.9566, 0.9602], ["O", 0.1639, 0.0926, 0.9151], ["Nb", 0.5028, 0.9237, 0.7443], ["O", 0.1206, 0.6327, 0.9879], ["O", 0.7055, 0.6284, 0.756], ["O", 0.5751, 0.498, 0.4253], ["O", 0.122, 0.1245, 0.9916], ["Nb", 0.1428, 0.1462, 0.8628], ["O", 0.1519, 0.8897, 0.6649], ["Nb", 0.2053, 0.792, 0.7098], ["O", 0.2032, 0.4924, 0.8889], ["O", 0.2785, 0.7101, 0.7601], ["O", 0.3536, 0.3365, 0.793], ["O", 0.6919, 0.0336, 0.8395], ["O", 0.7216, 0.4332, 0.6937], ["O", 0.0768, 0.7053, 0.727], ["O", 0.5794, 0.3473, 0.7383], ["O", 0.1384, 0.9283, 0.749], ["B", 0.1688, 0.6071, 0.6007], ["O", 0.4, 0.8772, 0.8564], ["B", 0.8801, 0.8706, 0.9476], ["O", 0.6245, 0.1277, 0.402], ["O", 0.1002, 0.3395, 0.5446], ["B", 0.3551, 0.9493, 0.8295], ["O", 0.5293, 0.7416, 0.7347], ["O", 0.9392, 0.658, 0.7868], ["O", 0.9456, 0.2638, 0.9629], ["Nb", 0.8054, 0.5522, 0.7971], ["O", 0.4484, 0.1946, 0.691], ["O", 0.0472, 0.3858, 0.6098], ["Nb", 0.7528, 0.4956, 0.4409], ["O", 0.9572, 0.7957, 0.9671], ["O", 0.6748, 0.2734, 0.9551], ["B", 0.6307, 0.7241, 0.7585], ["Nb", 0.4979, 0.4218, 0.8137], ["O", 0.4842, 0.0394, 0.9058], ["O", 0.9912, 0.4453, 0.6736], ["Nb", 0.3969, 0.5903, 0.73], ["Nb", 0.9798, 0.305, 0.7809], ["O", 0.3781, 0.3763, 0.4013], ["O", 0.8735, 0.8694, 0.4011], ["O", 0.0287, 0.0296, 0.4272], ["O", 0.8755, 0.8596, 0.8327], ["O", 0.6265, 0.6359, 0.987], ["O", 0.3527, 0.8397, 0.5192], ["O", 0.2502, 0.1456, 0.6681], ["O", 0.2124, 0.2268, 0.4277], ["O", 0.7708, 0.0664, 0.6021], ["O", 0.6213, 0.0875, 0.9905], ["O", 0.6387, 0.8295, 0.7823], ["Nb", 0.1851, 0.0255, 0.6359], ["Nb", 0.3857, 0.8542, 0.4626], ["O", 0.8471, 0.2124, 0.8037], ["O", 0.1685, 0.5215, 0.5718], ["O", 0.2439, 0.014, 0.4768], ["O", 0.7965, 0.9459, 0.9645], ["O", 0.9348, 0.4459, 0.8215], ["O", 0.4439, 0.222, 0.957], ["Nb", 0.4567, 0.2205, 0.9029], ["B", 0.6102, 0.4354, 0.7112], ["O", 0.12, 0.6229, 0.4009], ["O", 0.5035, 0.828, 0.961], ["O", 0.2907, 0.9803, 0.5975]]}, "definitions": "The barrier for holes is the channel's valence edge less the insulator's, and that for electrons is the insulator's conduction edge less the channel's. By our own rule, the glass's valence edge passes over one filled level for every 20 anions, which in oxides usually puts it 0.2 to 0.7 eV under the highest, and with nitrogen can put it further. Its conduction edge passes over up to as many empty levels that are spread over fewer than ten atoms.", "notes_on_the_results": {"why_null": "Most of this design's stacks have no gap, so charge can cross their interfaces and pin the line-up. The mean barriers are left null, as are those of each stack with no gap."}, "run_times": ["r²SCAN and HSE06 on the channel's crystal in our DFT code (8 atoms): 26 s on 16 vCPUs (Intel Xeon).", "melt, quench and vibrations of the glass with PET-MAD, 6 runs (109 atoms): 901 to 1,886 s each on 4 vCPUs (AMD EPYC, Intel Xeon).", "r²SCAN relaxation of the glass in our DFT code, 6 runs (109 atoms): 312 to 1,096 s each on 16 vCPUs (AMD EPYC, Intel Xeon).", "levels of the glass in our DFT code, once with HSE06 and twice with dielectric-dependent PBE0, 6 runs (109 atoms): 533 to 771 s each on 16 vCPUs (AMD EPYC, Intel Xeon).", "melt and quench of the insulator on the channel with PET-MAD, 10 runs (219 atoms): 747 to 1,270 s each on 16 vCPUs (AMD EPYC, Intel Xeon).", "r²SCAN relaxation of the stack in our DFT code, 10 runs (219 atoms): 192 to 514 s each on 16 vCPUs (Intel Xeon)."]}